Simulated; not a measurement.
{"material": "amorphous Ge₂₃Sn₁₄Te₃₂Se₃₁", "nominal_atomic_percent": {"Ge": 23.0, "Se": 31.0, "Sn": 14.0, "Te": 32.0}, "how_its_cells_were_made": "A learned potential (a NEP) cooled 6 melts of about 100 atoms (starting temperature 1200 K) at 0.7 K/ps, under 0.3 GPa, and another, PET-MAD, annealed them. VASP, in r²SCAN+rVV10 without spin, then relaxed each glass's atoms and volume at 0 K. The melts were cooled under a load, which was chosen to bring six trial glasses near their measured densities. So fast a quench leaves more disorder than a real glass has, and the composition may really crystallise or unmix.", "cell": "Number 2 of 6. One cell's values scatter about the glass's.", "atoms_in_the_cell": {"Ge": 23, "Se": 31, "Sn": 14, "Te": 32}, "structure": {"method": "A learned potential's quench, last relaxed in r²SCAN+rVV10 by our DFT code.", "cubic_cell_side_angstrom": 14.758, "positions_angstrom": {"Ge": [[8.49, 12.77, 0.93], [3.64, 9.29, 8.99], [3.18, 1.54, 0.09], [2.51, 3.19, 8.32], [9.45, 8.71, 8.12], [11.8, 14.09, 1.79], [8.82, 7.13, 4.68], [5.33, 10.37, 2.4], [7.54, 0.49, 5.99], [3.88, 10.25, 5.44], [0.53, 5.23, 6.12], [10.5, 14.03, 12.95], [6.77, 7.78, 9.54], [6.14, 6.74, 11.75], [11.54, 12.43, 8.27], [5.63, 1.53, 9.0], [3.16, 12.45, 13.59], [5.59, 4.06, 13.93], [12.21, 5.18, 6.92], [13.25, 7.94, 13.16], [3.36, 0.28, 6.25], [8.68, 14.38, 9.65], [13.13, 3.28, 0.37]], "Se": [[13.69, 7.02, 6.34], [4.28, 14.42, 8.35], [1.89, 12.95, 11.69], [3.19, 2.64, 6.13], [3.26, 11.29, 7.58], [14.65, 4.82, 1.31], [9.73, 9.02, 5.76], [1.66, 2.26, 13.15], [11.59, 9.48, 8.66], [14.03, 9.83, 11.97], [2.67, 10.33, 14.52], [5.0, 7.67, 7.94], [11.73, 5.05, 9.17], [1.68, 5.38, 8.22], [7.16, 4.51, 11.99], [2.87, 8.14, 5.66], [3.81, 6.29, 11.73], [7.06, 7.85, 13.6], [12.07, 12.86, 14.32], [13.94, 1.16, 1.13], [3.36, 2.99, 1.93], [8.66, 6.54, 8.73], [12.03, 0.24, 7.44], [1.93, 5.37, 4.23], [6.6, 0.22, 10.7], [4.47, 10.01, 11.05], [1.41, 8.57, 9.28], [7.75, 9.95, 9.29], [4.34, 3.37, 9.88], [11.79, 0.71, 11.54], [8.46, 13.52, 7.38]], "Sn": [[6.29, 7.4, 2.02], [0.6, 10.33, 7.32], [3.11, 0.7, 11.29], [14.49, 14.47, 7.87], [14.7, 11.02, 14.4], [2.94, 5.13, 14.15], [9.0, 5.88, 13.85], [14.71, 14.71, 13.51], [1.48, 8.15, 3.34], [2.27, 8.71, 12.12], [0.84, 3.05, 3.11], [12.04, 5.68, 3.1], [12.91, 7.38, 9.87], [11.05, 10.24, 1.59]], "Te": [[10.87, 7.7, 12.15], [3.48, 7.26, 1.35], [6.4, 6.4, 4.8], [7.09, 4.53, 1.37], [10.09, 4.9, 5.37], [12.28, 12.76, 5.71], [9.75, 7.55, 2.22], [7.24, 2.66, 7.36], [0.71, 1.74, 9.62], [6.26, 2.25, 2.99], [1.13, 13.85, 5.51], [12.99, 3.72, 12.51], [12.95, 10.35, 4.11], [9.24, 12.41, 11.37], [5.74, 12.36, 13.39], [5.85, 12.94, 1.35], [2.81, 11.16, 3.29], [9.04, 0.44, 14.74], [13.87, 8.45, 0.85], [14.02, 12.38, 2.57], [13.65, 3.21, 5.9], [5.34, 14.41, 4.66], [10.0, 1.85, 10.08], [14.72, 5.84, 12.37], [2.14, 13.98, 0.77], [5.5, 1.41, 13.74], [9.65, 12.33, 3.17], [10.86, 3.58, 1.51], [8.84, 10.74, 14.18], [14.11, 12.17, 9.42], [6.36, 10.57, 4.92], [8.82, 1.31, 3.87]]}}, "density": {"method": "The volume that VASP's r²SCAN+rVV10 gave after the learned potential's quench.", "known_error": "It was about 4% under the measured density in 32 chalcogenide glasses and films.", "g_per_cm3": 5.1}, "thermal_conductivity": {"method": "Calculated by the harmonic theory of Allen and Feldman, in r²SCAN+rVV10 without spin, by our plane-wave PAW DFT code. That relaxed the cell's atoms again at its volume, to 0.003 eV/Å, and found its force constants by perturbation theory, at 300 eV and Γ. They were interpolated to 4×4×4 wavevectors, with the long-ranged forces of the Born charges. A mode's diffusivity sums its couplings to the others by the heat flux, and we gave that sum's delta function a Gaussian's standard deviation of 0.33 meV, which is four spacings of the lower half of the modes. The modes have Bose–Einstein statistics, and the structure is frozen at every temperature. Anharmonicity, the long free paths of sound waves, any electrons' heat and a film's interfaces are left out.", "known_error": "It usually reads low, and it failed its check on changes. For about 35 chalcogenide glasses and films at room temperature, it gave a median of about 0.75 of the measured value, and 0.6 to 1.15 for eight in ten. Most bulk selenides read about 0.7, as did Ge₂Sb₂Te₅, the best-measured film, while one laboratory's films and two Te-rich glasses mostly read high. It followed the changes among bulk Ge–Ga–Se glasses, but among like tellurides it did worse than assuming none. Other temperatures are unchecked, and many such glasses soften or crystallise below 600 K.", "at_300_k_w_per_m_k": 0.145, "along_x_y_and_z_at_300_k_w_per_m_k": [0.15, 0.126, 0.157], "by_temperature_w_per_m_k": {"100 K": 0.135, "150 K": 0.141, "200 K": 0.143, "250 K": 0.144, "300 K": 0.145, "400 K": 0.145, "500 K": 0.146, "600 K": 0.146}}, "dielectric_response": {"method": "Perturbation theory in r²SCAN+rVV10 by our DFT code, on one shifted k-point, with the ions' part from the harmonic modes at Γ. One soft mode can dominate that part in a cell.", "known_error": "These weren't checked against measurements, and defect levels in a quenched cell's gap can inflate them. In 99 chalcogenide cells the electronic constant was a median 6% above that of a method in VASP, and the static one 9%. In this cell, the program warned that the k-points may be too few for this response.", "electronic_dielectric_constant": 12.4, "static_dielectric_constant": 25.5, "mean_born_charges_e": {"Ge": 2.34, "Se": -1.94, "Sn": 3.06, "Te": -1.14}}, "run_times": ["r²SCAN+rVV10 relaxation, perturbation theory with a field and Allen–Feldman sums in our DFT code (100 atoms): 1,101 s on 16 vCPUs (AMD EPYC)."]}